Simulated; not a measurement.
{"formula": "MgSb2", "space_group": "Immm", "property": "band gap", "method": {"name": "HSE06, without phonons or spin–orbit coupling, but for the values that name the coupling", "program": "dft", "known_error": "In our tests HSE06 closed several narrow gaps, of up to 0.3 eV, and an optical one of 0.75 eV. A zero can also be false where the real crystal has a lower symmetry."}, "caution": "The crystal's structure or ground state is in some doubt; see the notes after the results.", "values": {"band_gap_eV": 0.0, "band_gap_with_spin_orbit_eV": 0.0}, "structure": {"cell": {"a": 5.345, "b": 5.959, "c": 9.741}, "sites": [["Mg", "4i", 0, 0, 0.3291], ["Sb", "2a", 0, 0, 0], ["Sb", "2d", 0.5, 0, 0.5], ["Sb", "4j", 0.5, 0, 0.1701]], "relaxed_in": "r²SCAN+rVV10", "starting_structure": "a calculated one from the Alexandria database"}, "ground_state": {"method": "r²SCAN+rVV10", "program": "dft", "energy_above_hull_meV_per_atom": 140, "band_gap_eV": 0.0, "band_gap_with_spin_orbit_eV": 0.0, "magnetic_order": "none"}, "notes_on_the_results": {"notes": ["When HSE06 is made self-consistent with spin–orbit coupling, there is still no gap.", "The remaining notes are on the crystal's structure and ground state.", "The crystal's relaxation began in space group C2/m with 6 atoms in the primitive cell, and ended within 0.03 Å of the higher symmetry of space group Immm.", "Another structure of this formula, one built by analogy with a form of BaSb₂, in space group P2_1/m, lies 14 meV per atom below the crystal."]}, "run_times": {"this_property": ["HSE06 single point with band energies (6 atoms, 5×5×5 k-mesh, bands at 12 k-points): 2.1 min on 16 vCPUs (AMD EPYC).", "r²SCAN+SOC single point with band energies (6 atoms, 180 k-points, with a search for the band edges over many further k-points): 61 s on 16 vCPUs (AMD EPYC).", "HSE06+SOC single point with band energies (6 atoms, 5×5×5 k-mesh, bands at 4 k-points): 15 min on 16 vCPUs (Intel Xeon).", "r²SCAN single point, 2 runs (6 atoms): 5 s (72 k-points) and 13 s (576 k-points) on 4 vCPUs (AMD EPYC).", "r²SCAN single point with band energies (6 atoms, 300 k-points, bands at 231 k-points): 9 s on 16 vCPUs (AMD EPYC).", "Together these used 4.8 vCPU-hours."]}}